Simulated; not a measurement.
{"formula": "Sr2HoNbO6", "space_group": "P2_1/c", "property": "large polarons", "method": {"name": "r²SCAN, by Fröhlich's model and Feynman's solution of it, from the band masses, the Born charges and the vibrations at Γ", "program": "our DFT code", "known_error": "In our tests on six simple semiconductors and halides, the electrons' coupling lay within 20% of the value that follows from measurements in five (listed by Devreese, arXiv:cond-mat/0004497) and was half of it in CuCl (whose measured phonon we took from memory), and holes, edges of d or f bands and compounds of Pb, Bi or Po weren't tested; none of those tests used our PAW files with 4f in the core."}, "notes": ["With 4f held in the core, the band edges are those of the other electrons, and the real crystal may have a 4f level between them.", "Masses are in electron masses, at the polar phonons' energy from each band edge, and α is the Fröhlich coupling. The model leaves out short-range forces, which can trap a carrier whatever its α.", "Here k is in the reciprocal vectors of the cell that is given.", "The remaining notes are on the crystal's structure and ground state.", "Ho is calculated as trivalent, with its 4f electrons held in the core, so their moment and levels are left out. Its PAW file is pslibrary's, regenerated with an added f projector that was set by agreement with VASP.", "The gap in r²SCAN is usually too narrow, but the 4f levels that are left out, above all Pr's and Tb's, can really lie inside a wide gap, and make the real one narrower still."], "values": {"electron_frohlich_coupling": 2.79, "electron_polaron_binding_meV": 205, "electron_polaron_mass_m_e": 1.9, "hole_frohlich_coupling": null, "hole_polaron_binding_meV": null, "hole_polaron_mass_m_e": null, "mean_longitudinal_polar_phonon_meV": 71}, "structure": {"cell": {"a": 5.797, "b": 5.87, "c": 10.049, "beta": 125.04}, "sites": [["Sr", "4e", 0.2579, 0.0362, 0.7497], ["Ho", "2a", 0, 0, 0], ["Nb", "2d", 0.5, 0, 0.5], ["O", "4e", 0.1848, 0.0229, 0.2646], ["O", "4e", 0.2668, 0.6984, 0.0406], ["O", "4e", 0.3479, 0.2253, 0.0439]], "relaxed_in": "r²SCAN", "starting_structure": "a calculated one from the Open Quantum Materials Database"}, "ground_state": {"method": "r²SCAN", "program": "our DFT code", "energy_above_hull_meV_per_atom": 0, "magnetic_order_without_4f_moments": "none"}, "notes_on_the_results": {"notes": ["ε∞ is 4.25 and ε₀ is 31.2, and 1/ε∞ − 1/ε₀, as a mean over directions, is 0.203. The longitudinal polar modes that screen most lie between 36 and 88 meV.", "Electrons, at Γ: the conductivity mass is 1.1, and α uses ⟨√m⟩² = 0.94. Summed over the polar modes, α is 2.79, and with a mean phonon of 71 meV the length √(ħ/2mω) is 7.6 Å. The polaron is bound by 205 meV, and its mass is 1.9. Another valley at the zone-boundary point k = (0.5, 0.5, −0.5), 0.13 eV further from the gap, is left out.", "Holes, at a point near k = (0.17, 0, −0.31): the conductivity mass is 6.3, and α uses ⟨√m⟩² = 8.8. Summed over the polar modes, α is 8.54, and with a mean phonon of 71 meV the length √(ħ/2mω) is 2.5 Å. The polaron is bound by 752 meV, and its mass is 310. By direction and band, the masses run from about 3.2 to 18 or more, so one mass stands for them only roughly. The polaron's binding and mass are unsure, since so strongly coupled a carrier may well trap itself and hop, which a large polaron's model doesn't describe. The conductivity mass and the polaron's mass are unsure, since they depend on how the band is interpolated and averaged between the calculated directions. None of these numbers for the holes counts as a value, since in r²SCAN another valley at a point near k = (0.01, 0.21, −0.16), or a flat stretch of the band, lies within 0.05 eV of their edge, and the model leaves that out.", "Each band within 0.12 eV of an edge is calculated out to 0.4 Å⁻¹ from it, and interpolated smoothly between the calculated directions. The conductivity mass is from the carriers' mean squared speed in those bands, by Boltzmann's weights. Their kT is set to two fifths of the phonons' energy, so that a parabolic band's current would be carried at that energy.", "For the coupling and the range of masses, a band is taken as a parabola in each direction, which understates α and the polaron's mass where it flattens further out. Where it doesn't reach the phonons' energy, the parabola is fitted where it comes nearest to that, and is rough. In the coupling, a split-off band counts by its Boltzmann factor at 300 K, or is left out if it's over 0.04 eV away and flat in some direction. A polaron's mass is the conductivity mass times the factor that Feynman's whole solution gives for the ellipsoid that best fits its band."]}, "run_times": {"this_property": ["Our DFT code, r²SCAN DFPT Γ-point phonons, permittivity and Born charges with their ground state (20 atoms, 36 k-points, 144-point k-mesh for the field's response in a reduced basis): 9.0 min on 16 vCPUs (AMD EPYC).", "Our DFT code, r²SCAN single point with band energies, 4 runs (20 atoms, 36 k-points): from 8 s (bands at 30 k-points) to 19 s (bands at 105 k-points) on 16 vCPUs (AMD EPYC), summing to 51 s.", "Our DFT code, r²SCAN single point with band energies, 3 runs (20 atoms, 36 k-points): from 16 s (bands at 5 k-points) to 19 s (bands at 20 k-points) on 4 vCPUs (AMD EPYC), summing to 53 s.", "Together these used 2.7 vCPU-hours."]}}